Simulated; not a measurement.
{"formula": "RhSn2", "space_group": "I4/mcm", "property": "relaxed structure and ground state", "method": {"name": "RPBE", "program": "dft", "in_general": "The crystal is relaxed with density functional theory in a plane-wave PAW code, using RPBE, a GGA functional, with spin. DFT starts from a learned potential's guess (PET-MAD or PET-OMat) where that lies near the starting structure, and from the starting structure too where the guess goes far. A few collinear magnetic orders are tried wherever a moment survives, and the relaxation keeps the starting symmetry unless such an order lowers it. All this is at 0 K, for perfectly ordered crystals, without zero-point energy, spin–orbit coupling, a Hubbard U or long-range dispersion forces."}, "values": {"volume_Å3_per_atom": 20.71, "density_g_per_cm3": 9.09, "formation_energy_eV_per_atom": -0.345, "band_gap_eV": 0.0, "magnetic_order": "none"}, "structure": {"cell": {"a": 6.544, "c": 5.804}, "sites": [["Rh", "4a", 0, 0, 0.25], ["Sn", "8h", 0.1626, 0.6626, 0]], "relaxed_in": "RPBE", "starting_structure": "a measured one from the Crystallography Open Database", "before_relaxation": {"space_group": "I4/mcm", "cell": {"a": 6.41, "c": 5.656}, "sites": [["Rh", "4a", 0, 0, 0.25], ["Sn", "8h", 0.1605, 0.6605, 0]]}}, "measured": ["Measured at an unlisted temperature: a = 6.410 Å and c = 5.656 Å (Havinga et al., Journal of the Less-Common Metals 27, 169, 1972; COD 1523795). The relaxed volume is 7.0% larger. In the measured cell, the relaxed fractional coordinates put every atom within 0.02 Å of its measured place."], "notes_on_the_results": {"notes": ["Relaxed RhSn₂: space group I4/mcm, 6 atoms in the primitive cell, 20.71 Å³ per atom, 9.09 g/cm³", "Neighbours: Rh has 8 Sn at 2.85 Å and 2 Rh at 2.90 Å. Sn has 4 Rh at 2.85 Å and 11 Sn at 3.01 to 3.60 Å.", "Formation energy: −0.345 eV per atom, from fcc Rh (space group Fm-3m) and grey Sn (space group Fd-3m).", "Magnetism: no moments. No lower state came from starting with parallel spins.", "Band gap (RPBE): none, so it is a metal. The density of states at the Fermi level, averaged over about 0.1 eV, is 0.44 per eV per atom."]}, "run_times": {"this_calculation": ["RPBE single point, 5 runs (6 atoms): from 4 s (72 k-points, spin-polarised) to 10 s (256 k-points, spin-polarised, light settings) on 4 vCPUs, summing to 33 s.", "RPBE relaxation (6 atoms, 7×7×7 k-mesh, 5 steps): 6 s on 4 vCPUs (AMD EPYC).", "RPBE single point with band energies (6 atoms, 7×7×7 k-mesh, bands at 163 k-points): 7 s on 4 vCPUs (AMD EPYC).", "Together these used 3.1 vCPU-minutes."]}}